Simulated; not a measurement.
{"material": "amorphous SiO₂/largely crystalline HfO₂ with an oxide layer of 50% Sr and 50% Zr, at 10.9×10¹⁴ cations/cm²", "family": "thinner and thicker dipole layers between amorphous silica and largely crystalline hafnia", "design": {"dopant": "Zr", "codopant": "Sr", "share": 50, "cations": 12}, "added_cations_1e14_per_cm2": {"Sr": 5.44, "Zr": 5.44}, "method": "Learned potentials made this structure. NEP89 quenched the two films, and PET-MAD relaxed them, and then, with every mass set to 25 u, melted the middle of the stack at 5000 K, held it at 3200 K for 4.5 ps, cooled it to 1400 K in 9 ps and then to 100 K, and relaxed it. r²SCAN at 500 eV (PAW, Γ point, dipole correction) then relaxed it for up to 12 steps, towards 0.12 eV/Å. Atoms tagged 0 stayed where the potentials put them, and those tagged 2 moved as one body. The undoped stacks' and crystalline oxides' values were calculated beforehand in the DFT code, with the same PAW files. A threshold shift is the vacuum step of a blank, which is the same stack with a layer of HfO₂, less this stack's. The blank's layer has as many cations as this one. What HSE06 adds to the blank is taken from a blank with eight. No cell was tested for whether bonds still join the silica to the hafnia.", "check_against_measurements": "At this dose the method failed its check. With La, Al and Y, mean shifts from the blank were 0.37 V off, where predicting no shift gives 0.29, though the three came out in the measured order. From the stack with no layer, which wasn't the check's zero, they were 0.20 V off. The measured values were interpolated or scaled from other doses, and the other elements and quantities are unchecked at this one. Measured with Sr alone, in other stacks: the most negative of five caps of unknown dose (Kirsch et al., Applied Physics Letters, 2008), whose shifts were 0.25 to 0.6 V in size (Sivasubramani et al., VLSI Symposium 2007). No measured shift was compared for Zr.", "limits": "There is no silicon channel, gate metal or fixed charge, and the layer was put at the interface by hand. The potentials have no explicit long-range electrostatics. PET-MAD's energies favour large dipoles more than r²SCAN's do, so it probably exaggerates differences between layers. The slab's free faces can set its gap. The melt's height is fixed by an assumed volume for each oxide, which the added thickness mostly repeats.", "note": "This is one small glass. Its step scatters from glass to glass by 0.6 to 1.2 V, depending on the layer, so only the mean of many is a prediction. A state's shares are as the DFT code divides it among the atoms, and another division would give other shares.", "zero_of_the_shifts": "The blank only adds HfO₂ to HfO₂, which should shift nothing, yet its vacuum step lies 0.41 ± 0.05 V from that of the stack with no layer, for an unknown cause. So the zero of these shifts is unsure by about that much, and those from the blank were mostly more negative than the measured ones.", "threshold_shift_of_all_cells_V": {"mean": -0.906, "standard_error": 0.074, "cells": 127, "mean_from_the_stack_with_no_layer": -0.501}, "r2SCAN": {"vacuum_step_hafnia_less_silica_eV": -0.591, "slab_gap_eV": 3.979, "highest_filled_state_shares": {"O": 0.96, "Si": 0.0, "Hf": 0.01, "Zr": 0.02, "Sr": 0.0}, "lowest_empty_state_shares": {"O": 0.39, "Si": 0.0, "Hf": 0.61, "Zr": 0.0, "Sr": 0.0}, "threshold_shift_V": -0.934, "largest_force_left_eV_per_angstrom": 0.247, "dopants": {"Sr": {"effective_coordination_number": 5.33, "oxygen_bond_angstrom": 2.538, "share_of_its_oxygens_on_Si": 0.54, "share_of_its_oxygens_on_Hf": 0.27}, "Zr": {"effective_coordination_number": 5.2, "oxygen_bond_angstrom": 2.08, "share_of_its_oxygens_on_Si": 0.2, "share_of_its_oxygens_on_Hf": 0.6}}, "Si_O_Si_bridges": 43, "oxygens_on_one_Si": 10, "O_O_bonds": 0}, "structure_from_the_learned_potentials": {"cell_angstrom": [10.5, 10.5, 31.0], "elements": "O O Si Si O O O O O Si O O O Si Si Si O O Si O Si O O Si O Si O Si O O O O O O O Si Si O Si O Si Si Si O O O Si Si O Si O O O O Si O O Si O O O O O O Si O O O O O Si O Hf O O O O Hf Hf Hf O O O O O Hf O Hf O Hf O O O O Hf Hf O O Hf O O O Hf Hf Hf O O O O Hf O O Hf O O Hf Hf O O O O O O O O Hf O Hf O O O O Hf O O O Hf Hf O Hf O O Hf O O O O Zr Zr Sr O O O Zr Zr O Zr Sr Sr O O O O O O O Sr O O Sr O Zr Sr O", "tags": "010111000101001111101011001110110110000000100001010000011011101101010011221212221111212121112222121211121222112221121122122111121112122122211212111111111111111111111111111111", "positions_angstrom": [[4.548, 9.423, 6.539], [9.895, 3.527, 9.566], [1.286, 8.733, 9.148], [0.788, 2.755, 9.893], [4.871, 1.413, 13.239], [3.903, 0.615, 10.9], [8.358, 1.677, 8.71], [8.595, 7.397, 8.003], [8.01, 4.345, 7.815], [5.142, 6.349, 10.356], [7.079, 8.586, 6.05], [0.66, 1.809, 11.201], [4.397, 6.359, 8.926], [4.321, 5.8, 7.43], [4.03, 9.066, 14.745], [3.881, 0.334, 12.524], [6.404, 5.32, 10.526], [8.134, 4.361, 12.33], [7.798, 5.594, 11.348], [0.946, 1.65, 8.692], [9.313, 7.287, 9.462], [2.76, 8.645, 8.461], [6.064, 1.472, 9.989], [5.489, 2.147, 14.597], [8.089, 6.135, 5.823], [7.242, 4.876, 6.47], [7.08, 9.608, 12.242], [4.464, 1.859, 10.021], [4.309, 9.401, 13.144], [6.336, 0.711, 5.568], [5.771, 7.818, 10.661], [3.919, 5.746, 11.298], [6.229, 2.314, 7.607], [0.607, 8.365, 16.052], [6.211, 3.494, 13.925], [0.662, 1.818, 7.081], [0.393, 9.435, 6.474], [3.767, 2.085, 8.541], [6.037, 2.273, 6.009], [2.039, 2.406, 6.505], [8.977, 3.139, 8.278], [6.831, 1.205, 8.607], [0.95, 0.242, 11.676], [0.237, 0.528, 6.175], [6.647, 10.227, 7.986], [4.456, 2.57, 5.868], [3.451, 2.866, 7.124], [7.211, 8.318, 11.382], [1.895, 8.942, 6.032], [3.134, 4.261, 11.257], [9.952, 2.892, 6.996], [6.951, 3.549, 5.498], [3.434, 4.455, 7.406], [9.718, 8.455, 5.88], [8.378, 7.651, 6.415], [4.328, 3.241, 10.822], [1.918, 3.899, 10.181], [3.227, 8.516, 6.887], [8.501, 8.431, 10.315], [2.635, 4.103, 12.749], [2.234, 0.424, 12.72], [3.613, 6.975, 6.559], [6.645, 1.318, 15.354], [7.787, 5.424, 14.826], [6.135, 9.835, 6.489], [8.969, 5.909, 10.26], [0.512, 7.299, 9.325], [10.199, 10.406, 12.592], [0.296, 9.447, 8.087], [5.799, 5.492, 6.864], [7.786, 4.089, 13.985], [1.303, 9.651, 10.503], [1.357, 0.05, 23.972], [5.192, 8.804, 23.493], [8.592, 8.445, 20.498], [10.488, 0.054, 25.445], [0.728, 7.056, 21.611], [9.194, 1.8, 25.073], [1.356, 7.05, 23.971], [9.194, 8.798, 25.075], [3.772, 5.556, 16.412], [6.349, 7.019, 17.619], [1.13, 0.026, 21.834], [6.828, 1.801, 19.995], [5.237, 7.053, 25.451], [7.695, 7.094, 19.263], [8.049, 0.05, 25.501], [5.09, 5.34, 21.367], [2.469, 1.8, 23.689], [10.33, 5.085, 21.237], [3.98, 3.616, 21.573], [4.262, 2.637, 15.497], [10.489, 7.053, 25.446], [8.048, 3.551, 25.5], [3.941, 8.799, 25.076], [6.605, 7.05, 23.978], [6.109, 3.791, 18.015], [10.441, 5.306, 23.488], [2.332, 0.114, 19.497], [7.717, 1.8, 23.689], [2.734, 2.953, 18.151], [6.392, 5.501, 19.802], [7.57, 3.676, 19.452], [1.356, 3.55, 23.972], [4.984, 8.58, 21.43], [8.048, 7.049, 25.502], [5.237, 0.052, 25.45], [7.718, 5.301, 23.688], [6.716, 10.417, 17.943], [5.309, 1.955, 21.397], [7.719, 8.8, 23.689], [5.237, 3.552, 25.452], [3.941, 5.3, 25.078], [3.751, 5.218, 19.579], [1.12, 3.486, 21.899], [3.942, 1.799, 25.078], [7.561, 10.335, 19.967], [6.31, 7.059, 21.904], [10.442, 8.804, 23.489], [5.191, 5.305, 23.494], [3.76, 6.889, 21.478], [10.488, 3.552, 25.444], [2.796, 3.551, 25.5], [6.078, 10.48, 21.755], [1.103, 1.834, 19.867], [10.348, 1.764, 21.397], [6.463, 3.653, 21.805], [6.606, 0.049, 23.978], [3.3, 9.065, 20.433], [9.178, 3.332, 20.94], [8.938, 5.523, 19.746], [2.797, 0.05, 25.5], [2.429, 7.073, 19.75], [10.441, 1.805, 23.487], [2.47, 8.8, 23.685], [8.866, 7.794, 17.82], [9.193, 5.3, 25.074], [6.605, 3.551, 23.978], [5.19, 1.806, 23.494], [2.577, 3.365, 20.132], [9.092, 0.195, 18.718], [2.796, 7.05, 25.499], [10.333, 8.963, 21.372], [2.469, 5.3, 23.687], [1.397, 0.159, 17.658], [0.999, 5.321, 15.536], [8.811, 2.883, 14.279], [2.902, 1.575, 16.656], [10.313, 9.25, 17.702], [0.414, 4.031, 17.559], [9.186, 10.328, 16.133], [6.142, 8.699, 19.711], [9.036, 0.228, 21.42], [5.134, 9.041, 17.749], [7.992, 1.138, 16.976], [3.195, 7.676, 14.742], [1.973, 6.81, 16.258], [0.64, 3.605, 13.946], [4.269, 5.258, 14.139], [3.647, 1.448, 20.426], [3.884, 0.071, 18.094], [1.304, 6.699, 18.131], [5.368, 8.829, 15.685], [3.777, 7.595, 18.296], [3.227, 10.342, 15.352], [1.296, 2.162, 15.723], [7.818, 7.653, 15.581], [8.661, 2.885, 17.936], [0.876, 8.954, 19.614], [8.072, 1.13, 12.539], [7.58, 6.944, 12.256], [5.006, 5.435, 17.932], [0.781, 10.38, 14.797], [1.251, 4.961, 19.91]]}, "structure_after_r2SCAN": {"cell_angstrom": [10.5, 10.5, 31.0], "elements": "O O Si Si O O O O O Si O O O Si Si Si O O Si O Si O O Si O Si O Si O O O O O O O Si Si O Si O Si Si Si O O O Si Si O Si O O O O Si O O Si O O O O O O Si O O O O O Si O Hf O O O O Hf Hf Hf O O O O O Hf O Hf O Hf O O O O Hf Hf O O Hf O O O Hf Hf Hf O O O O Hf O O Hf O O Hf Hf O O O O O O O O Hf O Hf O O O O Hf O O O Hf Hf O Hf O O Hf O O O O Zr Zr Sr O O O Zr Zr O Zr Sr Sr O O O O O O O Sr O O Sr O Zr Sr O", "tags": "010111000101001111101011001110110110000000100001010000011011101101010011221212221111212121112222121211121222112221121122122111121112122122211212111111111111111111111111111111", "positions_angstrom": [[4.548, 9.423, 6.539], [9.91, 3.533, 9.542], [1.286, 8.733, 9.148], [0.805, 2.78, 9.865], [4.752, 0.921, 13.037], [3.776, 0.38, 10.699], [8.358, 1.677, 8.71], [8.595, 7.397, 8.003], [8.01, 4.345, 7.815], [5.174, 6.232, 10.331], [7.079, 8.586, 6.05], [0.688, 1.849, 11.175], [4.397, 6.359, 8.926], [4.321, 5.8, 7.43], [3.61, 8.537, 14.367], [3.669, -0.009, 12.299], [6.428, 5.182, 10.35], [8.018, 4.067, 12.175], [7.806, 5.353, 11.227], [0.946, 1.65, 8.692], [9.317, 7.23, 9.465], [2.76, 8.645, 8.461], [6.013, 1.378, 9.978], [5.253, 1.723, 14.384], [8.089, 6.135, 5.823], [7.242, 4.876, 6.47], [7.121, 9.133, 12.614], [4.401, 1.719, 10.013], [3.906, 8.959, 12.78], [6.336, 0.711, 5.568], [5.824, 7.67, 10.721], [3.998, 5.585, 11.284], [6.229, 2.314, 7.607], [-0.054, 7.717, 15.552], [6.02, 2.999, 13.646], [0.662, 1.818, 7.081], [0.393, 9.435, 6.474], [3.767, 2.085, 8.541], [6.037, 2.273, 6.009], [2.039, 2.406, 6.505], [8.977, 3.139, 8.278], [6.831, 1.205, 8.607], [0.816, 0.258, 11.595], [0.237, 0.528, 6.175], [6.647, 10.227, 7.986], [4.456, 2.57, 5.868], [3.451, 2.866, 7.124], [7.26, 8.068, 11.482], [1.895, 8.942, 6.032], [3.121, 4.155, 11.288], [9.952, 2.892, 6.996], [6.951, 3.549, 5.498], [3.434, 4.455, 7.406], [9.718, 8.455, 5.88], [8.378, 7.651, 6.415], [4.236, 3.023, 10.926], [1.936, 3.912, 10.149], [3.227, 8.516, 6.887], [8.502, 8.321, 10.394], [2.589, 4.062, 12.766], [2.09, 0.329, 12.63], [3.613, 6.975, 6.559], [6.428, 0.851, 15.056], [7.018, 5.189, 14.473], [6.135, 9.835, 6.489], [8.986, 5.804, 10.185], [0.512, 7.299, 9.325], [10.017, 10.47, 12.441], [0.296, 9.447, 8.087], [5.799, 5.492, 6.864], [7.483, 3.83, 13.806], [1.222, 9.644, 10.479], [0.728, -0.508, 23.602], [4.563, 8.246, 23.123], [7.975, 7.854, 20.162], [9.86, -0.504, 25.075], [0.134, 6.492, 21.225], [8.565, 1.241, 24.702], [0.727, 6.492, 23.601], [8.565, 8.24, 24.705], [3.207, 5.077, 16.078], [5.72, 6.463, 17.282], [0.506, -0.503, 21.484], [6.222, 1.206, 19.624], [4.608, 6.495, 25.081], [7.1, 6.54, 18.865], [7.42, -0.509, 25.131], [4.454, 4.791, 21.014], [1.84, 1.242, 23.319], [9.734, 4.536, 20.809], [3.378, 3.054, 21.225], [4.008, 2.105, 15.288], [9.861, 6.495, 25.076], [7.42, 2.992, 25.129], [3.312, 8.24, 24.706], [5.977, 6.492, 23.607], [5.527, 3.266, 17.69], [9.813, 4.748, 23.118], [1.745, -0.422, 19.132], [7.088, 1.242, 23.319], [2.274, 2.36, 17.847], [5.756, 4.981, 19.463], [6.948, 3.131, 19.159], [0.728, 2.992, 23.602], [4.392, 8.027, 21.072], [7.419, 6.491, 25.132], [4.608, -0.506, 25.08], [7.089, 4.743, 23.318], [6.191, 9.792, 17.562], [4.701, 1.382, 21.025], [7.091, 8.241, 23.319], [4.609, 2.994, 25.081], [3.312, 4.741, 24.707], [3.093, 4.676, 19.263], [0.525, 2.948, 21.504], [3.313, 1.241, 24.708], [6.968, 9.743, 19.622], [5.688, 6.504, 21.547], [9.813, 8.246, 23.119], [4.562, 4.747, 23.124], [3.145, 6.359, 21.136], [9.86, 2.993, 25.074], [2.167, 2.993, 25.129], [5.476, 9.911, 21.397], [0.479, 1.286, 19.455], [9.743, 1.211, 21.018], [5.856, 3.095, 21.398], [5.977, -0.509, 23.608], [2.684, 8.528, 20.112], [8.573, 2.783, 20.61], [8.294, 4.964, 19.395], [2.168, -0.508, 25.13], [1.833, 6.636, 19.432], [9.813, 1.247, 23.117], [1.841, 8.242, 23.315], [8.25, 7.278, 17.435], [8.564, 4.742, 24.704], [5.976, 2.992, 23.607], [4.561, 1.247, 23.123], [1.969, 2.831, 19.791], [8.568, -0.474, 18.406], [2.167, 6.492, 25.129], [9.7, 8.424, 21.023], [1.84, 4.742, 23.317], [0.912, -0.51, 17.261], [0.41, 4.756, 15.315], [8.605, 2.805, 14.309], [2.615, 1.038, 16.372], [9.872, 8.516, 17.357], [-0.154, 3.183, 17.114], [8.798, 9.814, 15.778], [5.547, 8.139, 19.349], [8.422, -0.323, 21.065], [4.617, 8.438, 17.362], [7.594, 0.512, 16.772], [2.634, 7.241, 14.356], [1.405, 6.267, 15.864], [0.534, 3.111, 13.637], [4.391, 5.211, 14.048], [3.016, 0.894, 20.113], [3.39, -0.493, 17.809], [0.691, 6.519, 17.737], [4.934, 8.135, 15.248], [3.242, 7.058, 18.019], [2.936, 9.816, 15.087], [1.001, 1.6, 15.424], [7.521, 7.479, 15.021], [8.103, 2.289, 17.704], [0.298, 8.446, 19.328], [7.79, 0.818, 12.857], [7.646, 6.639, 12.214], [4.397, 4.895, 17.654], [0.476, 9.81, 14.59], [0.578, 4.378, 19.408]]}, "run_times": ["melt and quench of 2 cells with the learned potential PET-MAD, 64 runs (174 atoms): 2,868 to 5,263 s each on 4 vCPUs (AMD EPYC, Intel Xeon).", "r²SCAN relaxation, 127 runs (174 atoms): 126 to 1,047 s each on 16 vCPUs (AMD EPYC, Intel Xeon).", "HSE06 single point, 4 runs (174 atoms): 421 to 773 s each on 16 vCPUs (AMD EPYC)."]}